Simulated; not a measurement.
{"formula": "Ca(N3)2", "space_group": "Fddd", "property": "point defect", "of": {"defect": "Si on N's site", "site": ["N", "16g", 0.125, 0.125, 0.4994]}, "method": {"name": "r²SCAN supercell at one k-point, searched from several starting structures in PBEsol, corrected for its size, and set against HSE06's band edges", "program": "VASP 6.6.1, with our DFT code for the band edges and the permittivity, and pydefect 0.10.1 for the correction", "known_error": "Twenty-four acceptors' levels were 0.26 eV from measured ones on average, and mostly too deep; formation energies were 0.5 eV off for Schottky and Frenkel pairs, nearly all in halides, and a like calculation of neutral oxygen vacancies was 0.8 eV off."}, "notes": ["Only the nearest neighbours are listed, so longer bonds may be left out.", "The remaining notes are on the crystal's structure and ground state.", "r²SCAN makes azides too stable beside N₂. So an azide can seem stable though the real one would release energy by giving off N₂.", "The gap in r²SCAN is typically 20 to 30% too narrow, by our tests."], "caution": "Some of these results are doubtful; see the notes after them.", "values": {"stable_charges": null, "transition_levels": null, "formation_energy_with_fermi_level_at_valence_band_top_eV": null, "formation_energy_with_fermi_level_in_mid_gap_eV": null}, "structure": {"origin_choice": 2, "cell": {"a": 5.909, "b": 11.049, "c": 11.28}, "sites": [["Ca", "8a", 0.125, 0.125, 0.125], ["N", "16g", 0.125, 0.125, 0.4994], ["N", "32h", 0.0261, 0.3065, 0.9986]], "relaxed_in": "r²SCAN", "starting_structure": "a calculated one from the Materials Project"}, "ground_state": {"method": "r²SCAN", "program": "our DFT code", "energy_above_hull_meV_per_atom": 86, "magnetic_order": "none"}, "notes_on_the_results": {"notes": ["Charges from +3 to −1 were calculated, in a supercell of 56 atoms whose images lie 9.9 Å apart. There, at one mean-value k-point, away from Γ, VASP relaxed 18 defect structures with PBEsol, and then, with r²SCAN, the best at each charge that the defect held. A relaxation stops, often at its first step in the second functional, once it is predicted to gain under 4 meV more in the first or 8 meV in the second, and that gain is counted. One that runs out of steps may have up to 50 meV left. The size correction (after Kumagai and Oba) uses a static permittivity of 5.1 to 9.6 by axis. Of two sites it is on the one that is lowest at a charge of −1, by 2.02 eV in PBEsol. Its other charges were started only there, and on another site its levels may differ.", "The band edges are HSE06's, by our DFT code, 4.8 eV apart. Aligned by the mean electrostatic potential, HSE06's valence-band top lies 0.45 eV below r²SCAN's, and its conduction-band bottom 0.38 eV above r²SCAN's, whose gap is 3.93 eV with the supercell's settings. Unless it is said below, a deep level stays put while those edges move, so its depth changes by that edge's shift.", "The defect's levels aren't settled, since at a charge of +3 the whole cell rearranged. Started from the same rearrangement, the perfect supercell gains nothing that matters in PBEsol, so the rearrangement is the defect's own, and reaches too far for this cell.", "The study goes on without counting those runs of the defect, so none of the numbers below is settled. As the Fermi level rises through the gap, the defect's charge goes from +3 to +2, then 0, then −1. (+3/+2) lies 0.05 eV above the valence-band top and 4.72 eV below the conduction-band bottom. (+2/0) isn't settled: it comes out 1.08 eV above the valence-band top and 3.69 eV below the conduction-band bottom, but would move towards the trapped hole's level by as much as that one is too deep, divided by its change of charge. The crossing (+2/−1) doesn't depend on that, and lies 1.50 eV above the valence-band top. (0/−1) lies 2.34 eV above the valence-band top and 2.43 eV below the conduction-band bottom: its hole traps itself on a single N (one with 2 Ca and 1 Si neighbours). That comes from the closed shell's own orbital, counted from the band edge, which avoids the self-interaction that spreads such a carrier. This level moves with that edge, so HSE06's shift is no part of its depth. A missing state could only deepen the acceptor level.", "At a charge of −1, it has 2 N at 1.58 Å, where N had 2 N at 1.17 Å. At a charge of +2, with one unpaired electron and 94% of the atoms' spin on five N, it has 4 N at 1.66 to 1.81 Å, where N had 2 N at 1.17 Å, and lies 0.8 Å off the site, and 2 N atoms have moved 1.6 to 1.7 Å towards the defect's site. At a charge of +3, it has 4 N at 1.67 to 1.83 Å, where N had 2 N at 1.17 Å, and lies 1.4 Å off the site, and one N atom has moved 2.0 Å away from the defect's site. At a charge of 0 the defect has the trapped hole. 65% of its orbital is on one N, with 19% on another N nearby. The first N's bond to Si, of 1.58 Å, lengthens by 0.05 Å, and its 2 bonds to Ca, of 2.28 to 2.35 Å, lengthen by between 0.07 and 0.13 Å. The N moves 0.19 Å relative to those neighbours. A bond forms between one N and one Si, which close from 3.08 to 1.88 Å.", "Formation energy, not settled: 5.60 eV with the Fermi level in mid-gap (3.43 eV at the valence-band top and 3.22 eV at the conduction-band bottom), with chemical potentials, counted from the elements at 0 K, of −3.90 eV for Si and 0.00 eV for N, in equilibrium with solid CaN₂ from the Materials Project and solid Ca₅Si₂N₆ from the Materials Project. By these energies the crystal can't form from N₂ at 1000 K and 1 bar (−1.03 eV for N), so, of the growths that its competing phases allow, the one that needs the least of that gas is taken, whether or not it is the best. These energies put the crystal 77 meV per atom above its competing phases of other formulas, so it is taken as level with them, which narrows the chemical potentials' range or fixes them.", "At a charge of 0 the defect can capture an electron from the conduction-band bottom, which frees 2.43 eV. Its luminescence isn't settled, since its levels aren't, so these numbers are only for information. The atoms then move, by 4.9 amu^½ Å in mass-weighted distance, and give 0.93 eV to phonons, so the emission peaks at 1.50 eV. Of that relaxation, 0.39 eV is the correction for the cell's size, mostly for the ions' polarisation beyond it. The motion and its forces are only those within the cell. By the forces that set off that motion, the phonons' mean energy is 57 meV, and so the Huang–Rhys factor is 16. That makes the band 0.54 eV wide at half its height in the cold, and 0.61 eV at 300 K. The two states' parabolas cross 0.60 eV up, which is the classical barrier to capture without light. Any error in HSE06's gap passes into these energies.", "At a charge of +3 and −1 at least one starting structure didn't settle, or rearranged the whole cell, and is left out. That near the valence-band top, and at so high a charge, (+3/+2) may not lie in the gap at all, given the error of the correction for the cell's size.", "These further numbers aren't settled. Another state at a charge of +3 isn't counted, since the whole cell rearranged. If it is counted, then by r²SCAN's own states, at +3, +2, +1, 0 and −1, without the trapped one, (+3/−1) lies 1.62 eV above the valence-band top.", "The remaining notes are on the crystal's structure and ground state.", "Learned potentials relaxed some other structures of this formula and put them higher, and DFT didn't calculate them, so one may still be lower."]}, "run_times": {"this_property": ["Our DFT code, r²SCAN single point (14 atoms, 45 k-points): 6 s on 4 vCPUs (Intel Xeon Platinum 8259CL).", "Our DFT code, HSE06 single point with band energies (14 atoms, 45 k-points, bands at 4 k-points): 38 s on 16 vCPUs (AMD EPYC).", "Our DFT code, r²SCAN single point with band energies (14 atoms, 5×5×5 k-mesh, bands at 4 k-points): 9 s on 4 vCPUs (AMD EPYC).", "Our DFT code, r²SCAN DFPT Γ-point phonons, permittivity and Born charges with their ground state (14 atoms, 45 k-points, further k-points of its own for the field's response): 15 s on 16 vCPUs (AMD EPYC).", "pydefect, finite-size charge corrections, 31 runs: 2 to 4 s each on 4 vCPUs (AMD EPYC), summing to 85 s.", "Its runs, timed or not, include those on the perfect crystal, and any on an element, but not those behind its hull of competing phases."]}}